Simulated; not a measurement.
{"formula": "Rb8As2Te", "space_group": "Immm", "property": "Bader charges", "method": {"name": "r²SCAN+rVV10, with Bader's analysis of the density", "program": "our DFT code", "known_error": "In our tests on over 100 crystals, our DFT code's and VASP's mean charges of an element differed by 0.01 e in the median, and by about 0.3 e at most, in perchlorates, where our DFT code's match a calculation with all the electrons."}, "notes": ["A Bader charge is not an oxidation state: in a salt it's usually smaller, and in an alloy it also counts how the atoms share the space.", "Our own script averages the atoms' charges, and gives any maximum of the density on a bond between two like atoms of a non-metal or metalloid to those atoms.", "The values leave out spin–orbit coupling.", "The remaining notes are on the crystal's structure and ground state.", "Without spin–orbit coupling, a narrow gap in r²SCAN+rVV10 of a compound of Sb, Te, Hg or Tl can be too wide as well as too narrow."], "values": {"mean_charges_e": {"Rb": 0.69, "As": -2.0, "Te": -1.53}, "mean_basin_volumes_Å3": {"Rb": 31.5, "As": 59.5, "Te": 65.4}}, "structure": {"cell": {"a": 5.766, "b": 8.744, "c": 17.496}, "sites": [["Rb", "4g", 0, 0.2935, 0], ["Rb", "4i", 0, 0, 0.1699], ["Rb", "8l", 0, 0.2268, 0.3407], ["As", "4j", 0.5, 0, 0.318], ["Te", "2b", 0, 0.5, 0.5]], "relaxed_in": "r²SCAN+rVV10", "starting_structure": "a calculated one from the Alexandria database"}, "ground_state": {"method": "r²SCAN+rVV10", "program": "our DFT code", "energy_above_hull_meV_per_atom": 0, "magnetic_order": "none"}, "run_times": {"this_property": ["Our DFT code, r²SCAN+rVV10 single point with Bader charges (11 atoms, 120 k-points): 54 s on 4 vCPUs (Intel Xeon)."]}}